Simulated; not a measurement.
{"formula": "Mg4Pd2CuAu", "space_group": "R-3m", "property": "plasma frequency and Fermi velocity", "method": {"name": "r²SCAN", "program": "The DFT code and BoltzTraP2 26.3.1", "known_error": "In our tests on 28 metals, its plasma frequencies missed the measured ones by 13% in the median and were mostly too high, most of all in the magnets Fe and FeSn, at 1.7 and 2.6 times the measured."}, "notes": ["BoltzTraP2 interpolated the bands from 1248 irreducible k-points. The sums over the Fermi surface are at 300 K, without spin–orbit coupling. The plasma frequency is Drude's, unscreened. All electrons are taken to have one mean free path λ, which isn't calculated. Correlations that make electrons heavier are left out."], "structure": {"cell": {"a": 4.49, "c": 22.047}, "sites": [["Mg", "6c", 0, 0, 0.1234], ["Mg", "6c", 0, 0, 0.3736], ["Pd", "6c", 0, 0, 0.2514], ["Cu", "3a", 0, 0, 0], ["Au", "3b", 0, 0, 0.5]], "relaxed_in": "r²SCAN", "starting_structure": "a calculated one from the Alexandria database"}, "values": {"plasma_frequency_eV": 7.77, "rms_fermi_velocity_1e5_m_per_s": 10.9, "resistivity_times_mean_free_path_1e-16_ohm_m2": 9.06, "lowest_plasma_frequency_eV": 7.7, "highest_plasma_frequency_eV": 7.81, "resistivity_times_mean_free_path_along_best_axis_1e-16_ohm_m2": 9.02, "resistivity_times_mean_free_path_along_worst_axis_1e-16_ohm_m2": 9.15}, "ground_state": {"method": "r²SCAN", "program": "dft", "energy_above_hull_meV_per_atom": 36, "magnetic_order": "none"}, "notes_on_the_results": {"notes": ["The plasma frequency is 7.81 eV in the ab plane and 7.70 along c, with a root mean square of 7.77. On their own k-mesh, these sums have 0.31 states per eV and atom at the Fermi level.", "The resistivity times λ is 9.02 × 10⁻¹⁶ Ω m² in the ab plane and 9.15 along c, with a harmonic mean of 9.06."]}, "run_times": {"this_property": ["r²SCAN single point with band energies, 2 runs (8 atoms, 392 k-points): 17 s (bands at 88 k-points) and 23 s (bands at 169 k-points) on 4 vCPUs (AMD EPYC).", "r²SCAN single point with band energies, 5 runs (8 atoms, 392 k-points): from 12 s (bands at 512 k-points) to 18 s (bands at 1,248 k-points) on 16 vCPUs (AMD EPYC), summing to 73 s.", "BoltzTraP2, band interpolation and Boltzmann transport, 4 runs (8 atoms, 5 bands): from 9 s (169 irreducible k-points) to 22 s (1,248 irreducible k-points) on 4 vCPUs (AMD EPYC), summing to 56 s.", "Together these used 26 vCPU-minutes."]}}